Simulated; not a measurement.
{"formula": "Fe4Ga", "space_group": "I4/m", "property": "surface energy and work function", "of": {"face": "(1 0 1)", "terminations": ["half a plane of Fe, with Fe at 0.64 Å, Fe at 1.27 Å and Ga at 1.92 Å beneath it as cut", "half a plane of Fe, with Fe at 0.64 Å and Ga at 1.29 Å beneath it as cut"]}, "method": {"name": "r²SCAN on a slab", "program": "dft", "known_error": "In our r²SCAN tests on four faces of Fe and Ni, work functions were 0.25 to 1.0 eV too low, and Fe's mean surface energy matched measurement; other magnets' are untested."}, "notes": ["The slab was started in the crystal's magnetic order, and no other was tried at the face.", "The surface stress is rough: in our test on one face of a metal, it went from 0.8 to 1.9 N/m with the mesh and the thickness.", "The moments are sizes, for each element's outermost atoms, however deep those lie. Each is within a sphere whose radius is about 0.4 of its atom's shortest bond, so a change in that bond at the face changes the value by that alone.", "The cut leaves half of one plane on each side, and a face that ends in a whole plane can have very different values.", "The cut breaks 44.7 Fe–Fe (2.48 to 2.64 Å) and 23.7 Fe–Ga (2.50 to 2.63 Å) bonds per nm², for the two new faces together.", "The slab's two sides differ, so its energy and stress are their means, and any pair of numbers is in the order of the terminations.", "The slab is bare and stoichiometric. A learned potential (PET-OMat) chose its cut and starting positions, from which r²SCAN relaxed it, with its middle held. A reconstruction may have been missed, and no other thickness was tried.", "The remaining notes are on the crystal's structure and ground state.", "r²SCAN puts the magnetic metals Cr, Fe and Co too low in energy beside many of their compounds, so one that has been made can seem unstable, most of all where that element is among its competing phases.", "r²SCAN can give a metal moments that are too large, or that the real one lacks, and can choose the wrong order."], "caution": "The crystal's structure or ground state is in some doubt; see the notes after the results.", "structure": {"cell": {"a": 5.58, "c": 3.917}, "sites": [["Fe", "8h", 0.2018, 0.4008, 0], ["Ga", "2a", 0, 0, 0]], "relaxed_in": "r²SCAN", "starting_structure": "a calculated one from the Alexandria database", "slab": {"atoms": 40, "thickness_A": 12.8, "surface_cell": {"a": 5.58, "b": 6.82, "gamma": 90.0}}}, "values": {"mean_surface_energy_J_per_m2": 2.3, "work_function_eV": [3.91, 3.89], "mean_tensile_surface_stress_averaged_over_directions_N_per_m": 0.7, "outer_atoms_move_out_from_slab_middle_A": [{"Fe": -0.18}, {"Fe": -0.28}], "moment_within_spheres_of_topmost_atoms_μB": [{"Fe": 3.04}, {"Fe": 2.95}], "their_moment_within_spheres_in_the_crystal_μB": [{"Fe": 2.74}, {"Fe": 2.74}]}, "ground_state": {"method": "r²SCAN", "program": "dft", "energy_above_hull_meV_per_atom": 69, "magnetic_order": "ferromagnetic"}, "notes_on_the_results": {"notes": ["Another cut of this face gives 2.24 J/m², as the mean of its two sides.", "The remaining notes are on the crystal's structure and ground state.", "Learned potentials relaxed some other structures of this formula and put them higher, and DFT didn't calculate them, so one may still be lower."]}, "run_times": {"this_property": ["The learned potential PET-OMat, first guess at the structure, which DFT may not use (5 atoms): 13 s on 4 vCPUs (AMD EPYC).", "The learned potential PET-OMat, screening and relaxations of candidate slabs, 3 runs (at most 96 atoms): from 37 s (1 face) to 2.9 min (15 faces) on 16 vCPUs (AMD EPYC), summing to 4.3 min.", "r²SCAN relaxation in a fixed cell, 5 runs (spin-polarised, cell with vacuum): from 85 s (15 atoms, 100 k-points, 10 steps) to 4.2 min (40 atoms, 42 k-points, 6 steps) on 16 vCPUs (AMD EPYC), summing to 13 min.", "r²SCAN single point, 10 runs (spin-polarised): from 28 s (5 atoms, 3,549 k-points) to 3.9 min (40 atoms, 80 k-points, cell with vacuum) on 16 vCPUs (AMD EPYC), summing to 15 min.", "Together these used 8.8 vCPU-hours.", "These runs were for 5 cuts of its faces together."]}}